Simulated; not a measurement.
{"formula": "Pd2Ag3Au4", "space_group": "C2/m", "property": "relaxed structure and formation energy", "method": {"name": "r²SCAN", "program": "dft", "known_error": "On alloys and other crystals with few anions or none in our tests, it missed measured formation enthalpies by 0.05 eV per atom and volumes by 1.5% on average. Its competing phases and elements may have used any of our builds. Put on one zero, their energies agreed within 0.13 meV per atom in nine of ten, but about one magnetic run in fifty ended in another state."}, "notes": ["A learned potential took the relaxation's first steps, and DFT finished it. No distortion of lower symmetry was looked for, except any that an order of spins or orbitals brings, so the crystal may be unstable against one.", "The values with spin–orbit coupling rest on a further run, with no atom moved. All the others leave it out.", "The hull is built from a list of measured and predicted phases of these elements, in the same method. Most of those were relaxed by a learned potential and then loosely by DFT, which in a few left the potential's cell as it was.", "In our tests the cohesive energies of 22 transition metals missed by 0.4 eV per atom on average, and a compound carries its elements' errors in proportion.", "The states at the Fermi level are averaged over about 0.1 eV.", "A label such as Ag1 counts that element's sites, in the structure's order.", "The formation energy is relative to fcc Pd (ferromagnetic in r²SCAN, unlike the real metal; the moments lower that metal by about 10 meV per Pd atom), fcc Ag and fcc Au."], "structure": {"cell": {"a": 12.276, "b": 4.128, "c": 6.301, "beta": 108.69}, "sites": [["Pd", "4i", 0.3343, 0, 0.999], ["Ag", "2a", 0, 0, 0], ["Ag", "4i", 0.1132, 0, 0.6718], ["Au", "4i", 0.2232, 0, 0.3256], ["Au", "4i", 0.445, 0, 0.6689]], "relaxed_in": "r²SCAN", "before_relaxation": {"source": "a calculated one from the Alexandria database", "space_group": "C2/m", "cell": {"a": 12.381, "b": 4.166, "c": 6.367, "beta": 108.27}, "sites": [["Pd", "4i", 0.3337, 0, 0.9991], ["Ag", "2a", 0, 0, 0], ["Ag", "4i", 0.1132, 0, 0.6713], ["Au", "4i", 0.2229, 0, 0.3261], ["Au", "4i", 0.4451, 0, 0.6696]]}}, "values": {"formation_energy_eV_per_atom": -0.107, "energy_above_hull_meV_per_atom": 10, "cohesive_energy_eV_per_atom": 3.5, "band_gap_eV": 0.0, "states_at_fermi_level_per_eV_per_atom": 0.26, "unenhanced_sommerfeld_coefficient_mJ_per_K2_per_mol_of_atoms": 0.61, "density_g_per_cm3": 14.54, "volume_Å3_per_atom": 16.8, "magnetic_order": "none", "formation_energy_with_spin_orbit_eV_per_atom": -0.107, "band_gap_with_spin_orbit_eV": 0.0, "states_at_fermi_level_with_spin_orbit_per_eV_per_atom": 0.27, "dimensions_of_bonding": 3, "is_polar": false, "nearest_neighbours_Å": {"Pd–Au": 2.81, "Pd–Ag": 2.83, "Ag–Ag": 2.84}, "neighbours": {"Pd": "5 Au (1 at 2.81, 3 at 2.83 and 1 at 2.84 Å), 5 Ag (1 at 2.83, 2 at 2.85 and 2 at 2.90 Å) and 2 Pd at 2.93 Å [cuboctahedron]", "Ag1": "2 Ag at 2.84 Å, 6 Au (2 at 2.85 and 4 at 2.86 Å) and 4 Pd at 2.90 Å [cuboctahedron]", "Ag2": "3 Pd (1 at 2.83 and 2 at 2.85 Å), 2 Ag at 2.84 and 2.93 Å and 7 Au at 2.88 to 2.92 Å [cuboctahedron]", "Au1": "3 Pd (1 at 2.81 and 2 at 2.83 Å), 4 Ag (1 at 2.85, 2 at 2.88 and 1 at 2.91 Å) and 5 Au (1 at 2.88 and 4 at 2.93 Å) [cuboctahedron]", "Au2": "2 Pd at 2.83 and 2.84 Å, 6 Ag (2 at 2.86, 2 at 2.90 and 2 at 2.92 Å) and 4 Au (1 at 2.86, 1 at 2.88 and 2 at 2.93 Å) [cuboctahedron]"}, "lowest_mixture_of_other_formulas": [{"formula": "PdAgAu2", "space_group": "P4/mmm", "share_of_atoms": 0.606, "formation_energy_eV_per_atom": -0.122, "structure_is_from": "Alexandria"}, {"formula": "Pd2Ag4Au3", "space_group": "C2/m", "share_of_atoms": 0.273, "formation_energy_eV_per_atom": -0.115, "structure_is_from": "Alexandria"}, {"formula": "PdAg6Au5", "space_group": "Immm", "share_of_atoms": 0.121, "formation_energy_eV_per_atom": -0.095, "structure_is_from": "Alexandria"}], "energy_above_that_mixture_meV_per_atom": 10}, "notes_on_the_results": {"notes": ["Another structure of this formula, one from Alexandria in space group C2/m too but with its atoms arranged differently, lies 8 meV per atom below the crystal. That structure has a formation energy of −0.115 eV per atom and 16.8 Å³ per atom, and is listed with 9 atoms in its primitive cell. On its own mesh of k-points, that structure's gap is zero in r²SCAN.", "No lower state came from starting with parallel spins."]}, "run_times": {"relaxation_and_ground_state": ["The learned potential PET-MAD, first guess at the structure, which DFT may not use (9 atoms): 15 s on 4 vCPUs (AMD EPYC).", "r²SCAN single point, 2 runs (9 atoms): 22 s (225 k-points, light settings) and 24 s (72 k-points, spin-polarised) on 4 vCPUs (Intel Xeon).", "r²SCAN single point, 3 runs (9 atoms): from 6 s (225 k-points, spin-polarised, light settings) to 16 s (640 k-points) on 16 vCPUs, summing to 34 s.", "r²SCAN relaxation, 2 runs (9 atoms, 5 steps): 14 s (640 k-points) and 16 s (270 k-points) on 16 vCPUs.", "r²SCAN single point with band energies (9 atoms, 336 k-points, bands at 463 k-points): 19 s on 16 vCPUs (Intel Xeon).", "r²SCAN single point with density of states (9 atoms, 135 k-points, 1,080-point k-mesh for the density of states): 19 s on 16 vCPUs (Intel Xeon).", "r²SCAN+SOC single point with density of states (9 atoms, 135 k-points, 1,080-point k-mesh for the density of states): 62 s on 16 vCPUs (Intel Xeon).", "Together these used 48 vCPU-minutes."]}}